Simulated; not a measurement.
{"series": "Films of YMgCu4 (space group F-43m) with diffuse faces", "what_changes": "the face and the current's direction", "about": "These values are gathered from the members' own records, and the series may have further members that aren't given here. A pair of members is compared in the methods that have both. The methods disagree on it if two put it in opposite orders, each by more than any stated margin, and it's otherwise too close to tell if one is within that margin. Signs are counted likewise. A percentage is null where the mean size is within the margin. Agreement between methods doesn't show that they're right.", "quantities": [{"quantity": "the resistivity at 10 nm and 295 K, in µΩ cm", "methods_and_checks": ["Plane-wave PAW DFT, on perfect crystals, each at its functional's own 0 K lattice. Each film or square line is a flawless single crystal at 295 K, with the bulk's bands, and with walls that are assumed to scatter every electron diffusely. Grain boundaries, liners, surface states and confinement are left out, so the narrowest widths only show that model's limit. It's solved in the relaxation-time approximation, in which each state takes the transport time of the nearest patch of the Fermi surface in the bulk's full Boltzmann solution for scattering by phonons. A mean is over 192 evenly spread orientations, as for long grains in series. This model passed its lab check on elemental metals' films. With diffuse faces the main method differed from 16 measured rises in resistivity of thin single-crystal films, of 6 elemental metals and nearly all from one laboratory, by 39% on average (12 too low), where our limit for passing is 50%, and gave about half of the one magnet's. It differed from 12 less certain values by a factor of 1.5 on average. An earlier study of this model missed a stricter limit on more films. Lines are unchecked. No compound has a firm check. The indices count a conventional cell whose a, b and c are 7.17, 7.17 and 7.17 Å."], "members": [{"member": "(001), with the current along [110]", "r²SCAN": 17.7, "PBEsol": 17.8, "RPBE": 18.1, "r²SCAN with spin–orbit coupling": 17.8}, {"member": "(001), with the current at right angles to [110]", "r²SCAN": 17.7, "PBEsol": 17.8, "RPBE": 18.1, "r²SCAN with spin–orbit coupling": 17.8}, {"member": "(110), with the current along [1-10]", "r²SCAN": 21.6, "PBEsol": 21.0, "RPBE": 22.2, "r²SCAN with spin–orbit coupling": 21.6}, {"member": "(110), with the current at right angles to [1-10]", "r²SCAN": 20.2, "PBEsol": 20.1, "RPBE": 20.4, "r²SCAN with spin–orbit coupling": 20.2}, {"member": "(111), with the current along [10-1]", "r²SCAN": 20.0, "PBEsol": 19.5, "RPBE": 20.6, "r²SCAN with spin–orbit coupling": 20.0}, {"member": "(111), with the current at right angles to [10-1]", "r²SCAN": 20.0, "PBEsol": 19.5, "RPBE": 20.6, "r²SCAN with spin–orbit coupling": 20.0}], "agreement": {"margin": 0.2, "all methods": {"on_each_member's_sign": {"agree": 6, "disagree": 0}, "on_each_pair's_order": {"agree": 11, "disagree": 0, "too_close_to_tell": 4}}, "PBEsol against r²SCAN": {"on_each_member's_sign": {"agree": 6, "disagree": 0}, "on_each_pair's_order": {"agree": 11, "disagree": 0, "too_close_to_tell": 4}, "mean_difference": -0.25, "mean_absolute_difference_as_percent_of_the_mean_size": 1.6, "mean_absolute_difference_in_changes_between_members_as_percent_of_their_mean_size": 21.1}, "RPBE against r²SCAN": {"on_each_member's_sign": {"agree": 6, "disagree": 0}, "on_each_pair's_order": {"agree": 11, "disagree": 0, "too_close_to_tell": 4}, "mean_difference": 0.467, "mean_absolute_difference_as_percent_of_the_mean_size": 2.4, "mean_absolute_difference_in_changes_between_members_as_percent_of_their_mean_size": 10.4}, "r²SCAN with spin–orbit coupling against r²SCAN": {"on_each_member's_sign": {"agree": 6, "disagree": 0}, "on_each_pair's_order": {"agree": 11, "disagree": 0, "too_close_to_tell": 4}, "mean_difference": 0.0333, "mean_absolute_difference_as_percent_of_the_mean_size": 0.2, "mean_absolute_difference_in_changes_between_members_as_percent_of_their_mean_size": 3.0}}}]}